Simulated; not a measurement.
{"material": "amorphous SiO₂/largely crystalline HfO₂ with an oxide layer of 50% Lu and 50% Y", "family": "dipole layers between amorphous silica and largely crystalline hafnia", "design": {"dopant": "Lu", "codopant": "Y", "share": 50}, "added_cations_1e14_per_cm2": {"Lu": 3.63, "Y": 3.63}, "method": "Learned potentials made this structure. NEP89 quenched the two films, and PET-MAD relaxed them, and then, with every mass set to 25 u, melted the middle of the stack at 5000 K, held it at 3200 K for 4.5 ps, cooled it to 1400 K in 9 ps and then to 100 K, and relaxed it. r²SCAN at 500 eV (PAW, Γ point, dipole correction) then relaxed it for up to 12 steps, towards 0.12 eV/Å. Atoms tagged 0 stayed where the potentials put them, and those tagged 2 moved as one body. The undoped stacks' and crystalline oxides' values were calculated beforehand in the DFT code, with the same PAW files. A threshold shift is the vacuum step of a blank, which is the same stack with a layer of HfO₂, less this stack's.", "check_against_measurements": "This method missed its check: for six elements, differences between mean shifts were 0.32 V off, where 0.25 was allowed and predicting no change gives 0.44. That supports a large change's direction, and not its size. The other quantities are unchecked. No measured shift was compared for Lu. Measured with Y alone, in other stacks: −0.14 V for 0.1 nm of its oxide, and −0.22 V for 0.7 nm (Zheng et al., IEEE Transactions on Electron Devices, 2022).", "limits": "There is no silicon channel, gate metal or fixed charge, and the layer was put at the interface by hand. The potentials have no explicit long-range electrostatics. PET-MAD's energies favour large dipoles more than r²SCAN's do, so it probably exaggerates differences between layers. The slab's free faces can set its gap. The melt's height is fixed by an assumed volume for each oxide, which the added thickness mostly repeats.", "note": "This is one small glass. Its step scatters from glass to glass by 0.6 to 1.2 V, depending on the layer, so only the mean of many is a prediction. A state's shares are as the DFT code divides it among the atoms, and another division would give other shares.", "zero_of_the_shifts": "The blank only adds HfO₂ to HfO₂, which should shift nothing, yet its vacuum step lies 0.26 ± 0.05 V from that of the stack with no layer, for an unknown cause. So the zero of these shifts is unsure by about that much, and those from the blank were mostly more negative than the measured ones.", "threshold_shift_of_all_cells_V": {"mean": -0.373, "standard_error": 0.077, "cells": 128, "mean_from_the_stack_with_no_layer": -0.108}, "r2SCAN": {"vacuum_step_hafnia_less_silica_eV": -1.887, "slab_gap_eV": 4.097, "highest_filled_state_shares": {"O": 0.92, "Si": 0.02, "Hf": 0.0, "Y": 0.0, "Lu": 0.05}, "lowest_empty_state_shares": {"O": 0.4, "Si": 0.0, "Hf": 0.59, "Y": 0.0, "Lu": 0.0}, "threshold_shift_V": 0.211, "largest_force_left_eV_per_angstrom": 0.273, "dopants": {"Lu": {"effective_coordination_number": 4.95, "oxygen_bond_angstrom": 2.204, "share_of_its_oxygens_on_Si": 0.56, "share_of_its_oxygens_on_Hf": 0.44}, "Y": {"effective_coordination_number": 5.87, "oxygen_bond_angstrom": 2.276, "share_of_its_oxygens_on_Si": 0.3, "share_of_its_oxygens_on_Hf": 0.83}}, "Si_O_Si_bridges": 41, "oxygens_on_one_Si": 14, "O_O_bonds": 0}, "structure_from_the_learned_potentials": {"cell_angstrom": [10.5, 10.5, 29.0], "elements": "O O O O Si O O Si Si Si O O Si O O O O Si Si O O O O O Si Si O Si O O O O O Si Si Si O Si Si Si Si O O O O O O Si O O O O O O O O O O Si Si Si O O Si O O Si O O O Si O O O Hf O O Hf O O O Hf O O Hf O Hf Hf O O O O Hf Hf Hf O O O Hf Hf O O O O O O O Hf Hf Hf Hf O O Hf Hf O O O O Hf O O Hf Hf O Hf O Hf O O O Hf O O O O O O Hf O O O O O O Y Lu Y Lu O O Lu O O O O O O O Y Y O Lu O", "tags": "01001011111001110110111010011010100000000111001001101010000100000110111021211212122221222112111221122222221111111222111112112112121212122222121111111111111111111111", "positions_angstrom": [[6.782, 2.084, 7.397], [5.477, 10.049, 12.062], [2.41, 1.189, 8.195], [6.141, 0.869, 5.158], [2.314, 10.044, 10.606], [6.708, 7.78, 6.426], [7.923, 9.113, 14.71], [10.238, 3.089, 13.061], [9.338, 6.266, 9.111], [3.811, 8.934, 15.708], [1.679, 2.604, 15.432], [4.824, 8.987, 5.279], [7.979, 6.825, 6.844], [5.062, 2.214, 11.986], [4.734, 6.009, 9.896], [10.435, 6.617, 10.237], [10.348, 5.186, 8.079], [2.637, 2.22, 9.503], [4.398, 8.935, 12.524], [9.706, 1.882, 7.8], [1.34, 3.028, 9.957], [0.308, 8.497, 14.355], [8.138, 5.514, 9.9], [5.014, 4.557, 7.595], [6.047, 0.993, 11.484], [10.426, 5.354, 6.464], [1.465, 5.712, 6.012], [2.334, 3.747, 14.455], [2.189, 9.26, 9.207], [2.702, 5.34, 8.29], [9.632, 4.058, 11.94], [10.083, 3.88, 5.908], [10.134, 1.49, 12.719], [9.359, 0.531, 8.634], [7.016, 2.098, 5.785], [4.957, 0.007, 5.886], [5.346, 5.989, 5.336], [6.513, 0.741, 8.254], [1.21, 9.049, 7.918], [5.143, 7.518, 5.946], [9.977, 2.309, 6.254], [4.904, 7.412, 12.192], [9.026, 9.697, 12.174], [1.283, 3.674, 13.149], [9.336, 6.486, 5.969], [7.905, 10.429, 8.273], [3.029, 1.001, 10.544], [2.366, 6.455, 7.163], [0.948, 1.643, 5.919], [4.011, 9.058, 14.098], [6.108, 0.99, 9.835], [7.331, 5.355, 7.033], [0.86, 10.201, 11.259], [8.602, 1.874, 5.445], [3.84, 3.374, 9.491], [1.222, 7.476, 7.708], [6.362, 3.542, 5.384], [3.753, 7.246, 6.809], [2.174, 0.802, 6.599], [4.293, 6.075, 11.485], [5.979, 4.816, 6.314], [10.334, 9.829, 8.193], [5.356, 10.391, 7.484], [4.13, 4.898, 8.911], [1.809, 9.721, 6.57], [2.644, 7.796, 16.059], [5.159, 3.488, 12.96], [3.577, 0.885, 5.778], [9.379, 0.962, 10.179], [2.761, 5.723, 11.636], [9.946, 0.358, 11.543], [8.545, 7.534, 8.164], [7.716, 5.591, 22.016], [9.505, 1.62, 20.115], [2.464, 6.71, 22.312], [6.137, 5.558, 16.47], [4.233, 1.474, 18.125], [9.466, 1.459, 22.314], [9.606, 6.899, 20.007], [7.714, 8.117, 21.824], [6.24, 3.881, 19.016], [4.214, 4.126, 23.412], [4.206, 2.87, 21.829], [5.964, 8.083, 23.775], [2.464, 1.461, 22.314], [2.602, 9.533, 19.404], [5.966, 6.709, 22.307], [4.213, 9.376, 23.41], [2.467, 5.276, 23.842], [3.177, 10.26, 16.437], [4.218, 7.05, 18.157], [0.711, 8.117, 21.826], [7.656, 8.318, 19.608], [2.412, 0.539, 18.121], [4.18, 8.224, 19.751], [5.967, 5.275, 23.836], [0.712, 2.867, 21.831], [5.864, 9.335, 19.368], [9.389, 0.33, 18.242], [5.965, 1.459, 22.312], [9.465, 2.832, 23.784], [2.462, 8.083, 23.782], [5.964, 0.023, 23.839], [2.465, 0.025, 23.84], [4.214, 0.344, 22.02], [7.714, 2.867, 21.828], [5.983, 1.71, 20.279], [9.554, 5.69, 18.077], [7.754, 2.776, 19.75], [10.413, 2.826, 16.34], [5.696, 5.691, 18.424], [0.827, 6.948, 18.016], [2.398, 7.069, 20.237], [0.714, 9.372, 23.411], [7.715, 9.371, 23.409], [9.465, 0.022, 23.84], [9.423, 3.096, 14.478], [6.614, 3.695, 13.669], [5.904, 6.872, 20.198], [0.62, 8.18, 16.241], [9.422, 7.044, 16.349], [7.715, 0.342, 22.022], [9.104, 8.209, 13.433], [4.374, 2.786, 19.639], [9.464, 8.08, 23.778], [0.72, 8.206, 19.668], [2.515, 1.894, 20.021], [7.716, 4.125, 23.409], [5.34, 8.822, 16.309], [9.464, 5.274, 23.838], [0.592, 9.562, 17.721], [0.715, 4.124, 23.415], [0.666, 1.66, 18.026], [5.963, 2.834, 23.78], [7.907, 9.35, 17.692], [0.715, 0.34, 22.021], [0.717, 5.589, 22.022], [2.463, 2.834, 23.786], [9.466, 6.708, 22.309], [4.206, 8.119, 21.826], [9.437, 9.42, 19.77], [4.214, 5.593, 22.021], [7.733, 1.487, 18.237], [0.727, 4.365, 17.781], [9.138, 4.252, 19.514], [2.575, 5.704, 17.308], [1.005, 4.886, 10.847], [0.612, 3.157, 19.675], [7.7, 5.031, 11.857], [8.197, 6.523, 13.158], [6.641, 1.619, 15.694], [7.064, 3.732, 15.721], [8.855, 4.177, 16.801], [7.589, 6.73, 18.288], [2.287, 5.11, 15.279], [7.406, 1.282, 12.272], [9.498, 1.038, 16.226], [5.282, 4.87, 12.051], [3.083, 9.096, 11.636], [6.022, 0.299, 17.387], [8.133, 0.859, 14.273], [3.866, 3.48, 13.942], [7.284, 7.721, 16.263], [3.827, 4.475, 18.671]]}, "structure_after_r2SCAN": {"cell_angstrom": [10.5, 10.5, 29.0], "elements": "O O O O Si O O Si Si Si O O Si O O O O Si Si O O O O O Si Si O Si O O O O O Si Si Si O Si Si Si Si O O O O O O Si O O O O O O O O O O Si Si Si O O Si O O Si O O O Si O O O Hf O O Hf O O O Hf O O Hf O Hf Hf O O O O Hf Hf Hf O O O Hf Hf O O O O O O O Hf Hf Hf Hf O O Hf Hf O O O O Hf O O Hf Hf O Hf O Hf O O O Hf O O O O O O Hf O O O O O O Y Lu Y Lu O O Lu O O O O O O O Y Y O Lu O", "tags": "01001011111001110110111010011010100000000111001001101010000100000110111021211212122221222112111221122222221111111222111112112112121212122222121111111111111111111111", "positions_angstrom": [[6.782, 2.084, 7.397], [5.805, 9.896, 11.948], [2.41, 1.189, 8.195], [6.141, 0.869, 5.158], [2.535, 9.964, 10.511], [6.708, 7.78, 6.426], [8.674, 8.543, 14.348], [10.346, 2.937, 12.84], [9.292, 6.256, 9.118], [4.452, 8.327, 15.425], [1.971, 2.463, 14.956], [4.824, 8.987, 5.279], [7.979, 6.825, 6.844], [5.161, 2.02, 12.037], [4.805, 6.052, 9.779], [10.284, 6.649, 10.379], [10.348, 5.186, 8.079], [2.687, 2.187, 9.495], [4.701, 8.794, 12.351], [9.706, 1.882, 7.8], [1.371, 2.948, 9.965], [0.789, 7.63, 13.803], [8.103, 5.434, 9.82], [5.014, 4.557, 7.595], [6.241, 0.91, 11.469], [10.426, 5.354, 6.464], [1.465, 5.712, 6.012], [2.368, 3.796, 14.129], [2.305, 9.229, 9.108], [2.702, 5.34, 8.29], [9.653, 3.828, 11.707], [10.083, 3.88, 5.908], [10.425, 1.319, 12.601], [9.359, 0.531, 8.634], [7.016, 2.098, 5.785], [4.957, 0.007, 5.886], [5.346, 5.989, 5.336], [6.513, 0.741, 8.254], [1.21, 9.049, 7.918], [5.143, 7.518, 5.946], [9.977, 2.309, 6.254], [5.16, 7.25, 12.081], [9.259, 9.547, 12.018], [1.327, 3.724, 12.838], [9.336, 6.486, 5.969], [7.905, 10.429, 8.273], [3.137, 0.967, 10.503], [2.366, 6.455, 7.163], [0.948, 1.643, 5.919], [4.317, 8.883, 13.905], [6.161, 1.012, 9.828], [7.331, 5.355, 7.033], [1.089, 9.992, 11.206], [8.602, 1.874, 5.445], [3.85, 3.382, 9.506], [1.222, 7.476, 7.708], [6.362, 3.542, 5.384], [3.753, 7.246, 6.809], [2.174, 0.802, 6.599], [4.43, 5.992, 11.366], [5.979, 4.816, 6.314], [10.334, 9.829, 8.193], [5.356, 10.391, 7.484], [4.13, 4.898, 8.911], [1.809, 9.721, 6.57], [3.314, 7.194, 15.704], [5.256, 3.41, 12.825], [3.577, 0.885, 5.778], [9.552, 0.93, 10.16], [2.88, 5.687, 11.505], [10.198, 0.212, 11.418], [8.545, 7.534, 8.164], [8.333, 4.957, 21.611], [10.116, 0.962, 19.713], [3.081, 6.076, 21.908], [6.728, 4.938, 16.12], [4.824, 0.948, 17.777], [10.083, 0.824, 21.909], [10.178, 6.281, 19.651], [8.331, 7.483, 21.419], [6.842, 3.33, 18.791], [4.831, 3.492, 23.008], [4.823, 2.236, 21.425], [6.582, 7.448, 23.371], [3.081, 0.827, 21.909], [3.1, 8.901, 19.1], [6.583, 6.074, 21.903], [4.83, 8.741, 23.006], [3.084, 4.642, 23.438], [4.088, 9.579, 16.407], [4.821, 6.461, 17.775], [1.328, 7.482, 21.422], [8.24, 7.709, 19.166], [3.032, -0.048, 17.858], [4.767, 7.62, 19.365], [6.584, 4.64, 23.431], [1.329, 2.233, 21.427], [6.431, 8.732, 18.944], [9.975, -0.403, 17.687], [6.582, 0.825, 21.908], [10.082, 2.197, 23.379], [3.079, 7.449, 23.377], [6.581, -0.611, 23.434], [3.082, -0.609, 23.435], [4.831, -0.29, 21.616], [8.331, 2.232, 21.424], [6.608, 1.073, 19.876], [10.113, 5.054, 17.85], [8.391, 2.116, 19.317], [10.84, 2.301, 16.064], [6.302, 5.093, 18.054], [1.4, 6.291, 17.692], [3.021, 6.406, 19.82], [1.331, 8.738, 23.006], [8.332, 8.737, 23.004], [10.082, -0.613, 23.436], [9.627, 2.921, 14.302], [6.7, 3.604, 13.51], [6.495, 6.292, 19.804], [1.215, 7.242, 15.675], [10.004, 6.221, 16.019], [8.332, -0.292, 21.617], [9.623, 7.724, 12.824], [5.034, 2.204, 19.278], [10.081, 7.446, 23.374], [1.318, 7.592, 19.248], [3.128, 1.233, 19.65], [8.333, 3.491, 23.004], [6.035, 8.097, 15.762], [10.081, 4.64, 23.433], [1.15, 8.812, 17.094], [1.332, 3.489, 23.01], [1.267, 0.999, 17.57], [6.581, 2.2, 23.376], [8.487, 8.67, 17.242], [1.332, -0.294, 21.616], [1.334, 4.955, 21.617], [3.08, 2.2, 23.381], [10.084, 6.074, 21.904], [4.823, 7.485, 21.422], [10.066, 8.779, 19.302], [4.831, 4.959, 21.616], [8.319, 0.771, 17.845], [1.277, 3.732, 17.475], [9.786, 3.619, 19.317], [3.141, 5.135, 17.089], [1.079, 4.85, 10.723], [1.199, 2.466, 19.298], [7.747, 4.793, 11.764], [8.432, 6.195, 13.136], [7.084, 1.046, 15.364], [7.621, 3.123, 15.374], [9.269, 3.43, 16.781], [8.18, 6.106, 17.909], [2.106, 5.067, 15.079], [7.618, 1.215, 12.202], [10.008, 0.507, 15.745], [5.376, 4.699, 11.794], [3.418, 9.001, 11.424], [6.53, -0.374, 17.002], [8.541, 0.228, 13.984], [3.935, 3.684, 13.717], [7.953, 6.966, 15.676], [4.449, 3.868, 18.275]]}, "run_times": ["melt and quench of 2 cells with the learned potential PET-MAD, 64 runs (164 atoms): 2,047 to 5,212 s each on 4 vCPUs (AMD EPYC, Intel Xeon).", "r²SCAN relaxation, 128 runs (164 atoms): 135 to 1,045 s each on 16 vCPUs (AMD EPYC, Intel Xeon).", "HSE06 single point, 4 runs (164 atoms): 810 to 1,024 s each on 16 vCPUs (Intel Xeon)."]}